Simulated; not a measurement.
{"formula": "Fe7Co", "space_group": "C2/m", "property": "surface energy and work function", "of": {"face": "(0 0 1)", "termination": "half a plane of Fe, with Fe at 0.69 Å, Fe at 1.36 Å, Fe at 2.02 Å and Co at 2.69 Å beneath it as cut"}, "method": {"name": "r²SCAN on a slab", "program": "dft", "known_error": "In our r²SCAN tests on four faces of Fe and Ni, work functions were 0.25 to 1.0 eV too low, and Fe's mean surface energy matched measurement; other magnets' are untested."}, "notes": ["The slab was started in the crystal's magnetic order, and no other was tried at the face.", "The surface stress is rough: in our test on one face of a metal, it went from 0.8 to 1.9 N/m with the mesh and the thickness.", "The moments are sizes, for each element's outermost atoms, however deep those lie. Each is within a sphere whose radius is about 0.4 of its atom's shortest bond, so a change in that bond at the face changes the value by that alone.", "The cut leaves half of one plane on each side, and a face that ends in a whole plane can have very different values.", "The cut breaks 75.4 Fe–Fe (2.45 to 2.90 Å) and 5.8 Fe–Co (2.86 Å) bonds per nm², for the two new faces together.", "The slab is bare and stoichiometric. A learned potential (PET-OMat) chose its cut and starting positions, from which r²SCAN relaxed it. A reconstruction may have been missed, and no other thickness was tried.", "The remaining notes are on the crystal's structure and ground state.", "r²SCAN puts the magnetic metals Cr, Fe and Co too low in energy beside many of their compounds, so one that has been made can seem unstable, most of all where that element is among its competing phases.", "r²SCAN can give a metal moments that are too large, or that the real one lacks, and can choose the wrong order."], "values": {"surface_energy_J_per_m2": 2.65, "work_function_eV": 3.94, "tensile_surface_stress_averaged_over_directions_N_per_m": 2.8, "outer_atoms_move_out_from_slab_middle_A": {"Fe": -0.06}, "moment_within_spheres_of_topmost_atoms_μB": {"Fe": 3.05, "Co": 1.94}, "their_moment_within_spheres_in_the_crystal_μB": {"Fe": 2.71, "Co": 1.93}}, "structure": {"cell": {"a": 8.582, "b": 4.017, "c": 5.716, "beta": 109.66}, "sites": [["Fe", "2a", 0, 0, 0], ["Fe", "4i", 0.2452, 0, 0.3746], ["Fe", "4i", 0.2484, 0, 0.8719], ["Fe", "4i", 0.5008, 0, 0.7469], ["Co", "2c", 0, 0, 0.5]], "relaxed_in": "r²SCAN", "starting_structure": "a calculated one from the Alexandria database", "slab": {"atoms": 32, "thickness_A": 10.8, "surface_cell": {"a": 4.74, "b": 7.4, "gamma": 100.4}}}, "ground_state": {"method": "r²SCAN", "program": "dft", "energy_above_hull_meV_per_atom": 5, "magnetic_order": "ferromagnetic"}, "notes_on_the_results": {"notes": ["Another cut of this face gives 2.63 J/m², as the mean of its two sides.", "Another cut of this face gives 2.67 J/m², as the mean of its two sides."]}, "run_times": {"this_property": ["The learned potential PET-OMat, first guess at the structure, which DFT may not use (8 atoms): 11 s on 4 vCPUs (AMD EPYC).", "The learned potential PET-OMat, screening and relaxations of candidate slabs, 3 runs (at most 96 atoms): from 40 s (1 face) to 3.7 min (17 faces) on 16 vCPUs (AMD EPYC), summing to 5.2 min.", "r²SCAN relaxation in a fixed cell, 5 runs (spin-polarised, cell with vacuum): from 46 s (16 atoms, 81 k-points, 5 steps) to 2.9 min (48 atoms, 35 k-points, 4 steps) on 16 vCPUs (AMD EPYC), summing to 9.7 min.", "r²SCAN single point, 9 runs (spin-polarised): from 43 s (8 atoms, 2,548 k-points) to 4.5 min (48 atoms, 72 k-points, cell with vacuum) on 16 vCPUs (AMD EPYC), summing to 17 min.", "Together these used 8.5 vCPU-hours.", "These runs were for 5 cuts of its faces together."]}}